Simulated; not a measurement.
{"material": "Al₀.₇₅Ga₀.₂₅N/In₀.₂₅Al₀.₇₅N on GaN(0001)", "family": "junctions of wurtzite nitrides and oxides", "design": {"substrate": "GaN", "face": "0001", "first": "Al0.75Ga0.25N", "second": "In0.25Al0.75N"}, "junction": "Al₀.₇₅Ga₀.₂₅N/In₀.₂₅Al₀.₇₅N on GaN(0001)", "substrate": "GaN", "face": "0001", "method": "VASP 6.6.1, with our DFT code for larger cells. Each layer is strained to the substrate's lattice and relaxed in r²SCAN+rVV10. Its band edges are HSE06's, plus the shift that spin–orbit coupling gives the valence edge in r²SCAN. A superlattice of the two, relaxed in r²SCAN, lines them up. An alloy's conduction edge is the centre of its lowest unfolded valley. For the second layer, our DFT code then relaxed the small cell and several random ones of 256 atoms in r²SCAN+rVV10, under the same strain, and calculated their levels in HSE06. The random cells' mean edges take the place of the small cell's. They are lined up with that cell by the mean potential at their atoms. The two programs' energies are matched at the small cell's highest filled and lowest empty levels, and our DFT code's unfolded weights are scaled to match VASP's in the small cell. The superlattice, the spin–orbit shift and the structures that are shown are the small cell's.", "check_against_measurements": {"summary": "Against ten measured wurtzite junctions, all with GaN or ZnO as one side, changes in the barrier for holes were worse than predicting none. That comes from ScAlN on GaN, which missed a second-hand value (Jin et al., 2020, as quoted by Lonergan et al., 2026) by 0.79 eV. Our DFT code gives the same barrier within 0.01, and the cause is unchecked. Scandium was left out of these rules after that was seen. The other nine missed by 0.07 on average, where their measured barriers average only 0.11 and none is over 0.25, so they miss the bar too. Of four barriers for electrons, two came out at about half the measured value, and one at over twice it. Larger barriers are unchecked, and the gaps weren't scored.", "properties": {"barrier for electrons": {"bar": "missed, with only four measured junctions against the six needed, which were 0.18 eV off on barriers that average 0.33", "least_change_taken_as_resolved": "0.35 eV"}, "barrier for holes": {"bar": "missed, with an error in a change of 0.25 eV, or 0.09 without one junction with scandium, where predicting no change has 0.17 and the bar is half of that", "least_change_taken_as_resolved": "0.35 eV"}}, "failed": {"barrier for holes, counting one junction with scandium, which was then left out of the family": "an error in a change of 0.25 eV, against a bar of 0.09 and 0.17 for predicting no change"}}, "limits": "The atoms are at rest and the interfaces abrupt. Each layer is taken as coherent and uniform, whether or not it could be grown so. This method's gaps are mostly too small, by up to about 0.3 eV in cubic III–V compounds, 0.5 in cubic II–VI ones and 0.9 in ZnO, so it can close a narrow gap that is really open. On this polar face the layers' polarisation gives them fields. The barriers are the steps at the interfaces, without those. In the second layer, the small cell lines indium up in a chain, which tends to lift and split its top valence levels. That is why the edges are from larger cells. The splitting and the structures that are shown, the superlattice's too, have the chain, and aren't the random alloy's. The random cells' standard errors are only from the scatter between them, and their edges aren't known to have converged with their size. In the second layer, the highest level of some random cells is a tail state with little of Γ's weight, and their band itself lies lower. The alloy of the first layer has only its small cell. An alloy's small cell can split its top valence bands without any strain, which lifts its valence edge. The small cell also mixes the valleys, so the conduction edge can lie 0.3 eV or more above the cell's lowest level, and is then uncertain by about 0.1. The line-up is the mean over two cuts of the alloy's cell, of which the first is shown. The check against measurements was made without the larger cells, so it doesn't test that step.", "definition": "A barrier is the step in energy that a carrier meets in passing from the first layer into the second, as the mean of the superlattice's two interfaces. For electrons it is the second layer's conduction edge less the first's, and for holes the first layer's valence edge less the second's.", "barriers_eV": {"HSE06": {"electrons": -0.884, "holes": -0.104}, "HSE06 with spin–orbit coupling": {"electrons": -0.884, "holes": -0.101}}, "alignment_as_calculated": "of type I, with both carriers in the second layer, though its smaller barrier is near enough to zero for the method's error to change the type", "fields_along_0001_in_the_superlattices_layers_MV_per_cm": [3.7, -3.3], "first_layer": {"material": "Al0.75Ga0.25N", "cell": "one special quasirandom structure of 32 atoms", "unstrained_a_by_Vegards_law_A": 3.122, "mean_strain_in_plane_percent": 1.92, "strain_along_growth_axis_percent": -0.91, "mean_tensile_stress_in_plane_GPa": 8.8, "mean_bond_lengths_A": {"Al–N": 1.91, "Ga–N": 1.961}, "band_gap_eV": {"HSE06": 4.545, "HSE06 with spin–orbit coupling": 4.544}, "HSE06_valleys_above_conduction_edge_eV": {"Γ": [0.0], "U": [1.35, 1.35, 1.35], "K": [1.8], "M": [1.9, 1.92, 1.9]}, "r2SCAN_splitting_of_top_two_valence_bands_by_strain_and_the_cells_low_symmetry_eV": 0.31, "structure_before_relaxing": {"cell_A": [[6.364, 0.0, 0.0], [-3.182, 5.511, 0.0], [0.0, 0.0, 9.932]], "symbols": ["Al", "N", "Al", "N", "Al", "N", "Ga", "N", "Al", "N", "Ga", "N", "Al", "N", "Al", "N", "Al", "N", "Al", "N", "Al", "N", "Ga", "N", "Al", "N", "Al", "N", "Ga", "N", "Al", "N"], "positions_A": [[0.0, 1.837, 1.241], [0.0, 1.837, 3.104], [1.591, 0.919, 3.724], [1.591, 0.919, 0.621], [0.0, 1.837, 6.207], [0.0, 1.837, 8.07], [1.591, 0.919, 8.69], [1.591, 0.919, 5.587], [-1.591, 4.593, 1.241], [-1.591, 4.593, 3.104], [0.0, 3.674, 3.724], [0.0, 3.674, 0.621], [-1.591, 4.593, 6.207], [-1.591, 4.593, 8.07], [0.0, 3.674, 8.69], [0.0, 3.674, 5.587], [3.182, 1.837, 1.241], [3.182, 1.837, 3.104], [4.773, 0.919, 3.724], [4.773, 0.919, 0.621], [3.182, 1.837, 6.207], [3.182, 1.837, 8.07], [4.773, 0.919, 8.69], [4.773, 0.919, 5.587], [1.591, 4.593, 1.241], [1.591, 4.593, 3.104], [3.182, 3.674, 3.724], [3.182, 3.674, 0.621], [1.591, 4.593, 6.207], [1.591, 4.593, 8.07], [3.182, 3.674, 8.69], [3.182, 3.674, 5.587]]}, "structure_after_relaxing": {"cell_A": [[6.364, 0.0, 0.0], [-3.182, 5.511, 0.0], [0.0, 0.0, 9.955]], "symbols": ["Al", "N", "Al", "N", "Al", "N", "Ga", "N", "Al", "N", "Ga", "N", "Al", "N", "Al", "N", "Al", "N", "Al", "N", "Al", "N", "Ga", "N", "Al", "N", "Al", "N", "Ga", "N", "Al", "N"], "positions_A": [[0.001, 1.839, 1.231], [0.003, 1.797, 3.124], [1.591, 0.916, 3.706], [1.594, 0.921, 0.696], [0.0, 1.833, 6.184], [-0.001, 1.875, 8.082], [1.593, 0.921, 8.687], [1.591, 0.914, 5.62], [-1.593, 4.59, 1.22], [-1.627, 4.614, 3.115], [-0.002, 3.675, 3.7], [-0.003, 3.672, 0.652], [-1.596, 4.593, 6.197], [-1.594, 4.553, 8.104], [-0.006, 3.672, 8.695], [-0.035, 3.657, 5.651], [3.18, 1.842, 1.242], [3.179, 1.838, 3.145], [4.773, 0.919, 3.694], [4.77, 0.923, 0.706], [3.183, 1.839, 6.17], [3.182, 1.88, 8.071], [4.77, 0.928, 8.699], [4.774, 0.955, 5.598], [1.593, 4.588, 1.216], [1.626, 4.609, 3.118], [3.184, 3.674, 3.698], [3.185, 3.668, 0.65], [1.598, 4.593, 6.197], [1.593, 4.555, 8.16], [3.187, 3.671, 8.699], [3.219, 3.657, 5.595]]}}, "second_layer": {"material": "In0.25Al0.75N", "cell": "one special quasirandom structure of 32 atoms, and 12 random cells of 256 for its edges", "unstrained_a_by_Vegards_law_A": 3.212, "mean_strain_in_plane_percent": -0.93, "strain_along_growth_axis_percent": 0.93, "mean_tensile_stress_in_plane_GPa": -3.3, "mean_bond_lengths_A": {"Al–N": 1.905, "In–N": 2.1}, "band_gap_eV": {"HSE06": 3.557, "HSE06 with spin–orbit coupling": 3.56}, "standard_errors_of_the_random_cells_mean_eV": {"valence_edge": 0.025, "conduction_edge": 0.009, "gap": 0.03}, "small_cells_HSE06_valleys_above_its_own_conduction_edge_eV": {"Γ": [0.0], "U": [1.8, 1.79, 1.79], "K": [2.21], "M": [2.65, 2.62, 2.6]}, "small_cells_r2SCAN_splitting_of_top_two_valence_bands_by_strain_and_its_low_symmetry_eV": 0.212, "small_cells_own_highest_level_above_the_valence_edge_eV": 0.071, "structure_before_relaxing": {"cell_A": [[6.364, 0.0, 0.0], [-3.182, 5.511, 0.0], [0.0, 0.0, 10.37]], "symbols": ["In", "N", "Al", "N", "Al", "N", "Al", "N", "Al", "N", "In", "N", "Al", "N", "Al", "N", "Al", "N", "Al", "N", "In", "N", "Al", "N", "Al", "N", "Al", "N", "In", "N", "Al", "N"], "positions_A": [[0.0, 1.837, 1.296], [0.0, 1.837, 3.241], [1.591, 0.919, 3.889], [1.591, 0.919, 0.648], [0.0, 1.837, 6.481], [0.0, 1.837, 8.426], [1.591, 0.919, 9.074], [1.591, 0.919, 5.833], [-1.591, 4.593, 1.296], [-1.591, 4.593, 3.241], [0.0, 3.674, 3.889], [0.0, 3.674, 0.648], [-1.591, 4.593, 6.481], [-1.591, 4.593, 8.426], [0.0, 3.674, 9.074], [0.0, 3.674, 5.833], [3.182, 1.837, 1.296], [3.182, 1.837, 3.241], [4.773, 0.919, 3.889], [4.773, 0.919, 0.648], [3.182, 1.837, 6.481], [3.182, 1.837, 8.426], [4.773, 0.919, 9.074], [4.773, 0.919, 5.833], [1.591, 4.593, 1.296], [1.591, 4.593, 3.241], [3.182, 3.674, 3.889], [3.182, 3.674, 0.648], [1.591, 4.593, 6.481], [1.591, 4.593, 8.426], [3.182, 3.674, 9.074], [3.182, 3.674, 5.833]]}, "structure_after_relaxing": {"cell_A": [[6.364, 0.0, 0.0], [-3.182, 5.511, 0.0], [0.0, 0.0, 10.408]], "symbols": ["In", "N", "Al", "N", "Al", "N", "Al", "N", "Al", "N", "In", "N", "Al", "N", "Al", "N", "Al", "N", "Al", "N", "In", "N", "Al", "N", "Al", "N", "Al", "N", "In", "N", "Al", "N"], "positions_A": [[0.014, 1.835, 1.274], [0.015, 1.711, 3.361], [1.579, 0.891, 3.894], [1.717, 0.845, 0.571], [-0.004, 1.798, 6.531], [-0.014, 1.81, 8.501], [1.592, 0.897, 9.108], [1.482, 0.834, 5.826], [-1.594, 4.614, 1.245], [-1.696, 4.683, 3.125], [-0.018, 3.708, 3.943], [-0.018, 3.819, 0.591], [-1.616, 4.593, 6.532], [-1.632, 4.587, 8.469], [-0.03, 3.68, 9.098], [-0.114, 3.601, 6.071], [3.171, 1.817, 1.283], [3.17, 1.826, 3.239], [4.784, 0.911, 3.844], [4.645, 0.863, 0.628], [3.193, 1.857, 6.5], [3.18, 1.849, 8.637], [4.755, 0.915, 9.172], [4.905, 0.982, 5.718], [1.582, 4.607, 1.238], [1.694, 4.664, 3.147], [3.198, 3.702, 3.767], [3.186, 3.665, 0.696], [1.656, 4.598, 6.568], [1.603, 4.586, 8.69], [3.189, 3.671, 9.203], [3.339, 3.761, 5.649]]}}, "superlattice_before_relaxing": {"cell_A": [[6.364, 0.0, 0.0], [-3.182, 5.511, 0.0], [0.0, 0.0, 30.544]], "symbols": ["Al", "N", "Al", "N", "Al", "N", "Ga", "N", "Al", "N", "Ga", "N", "Al", "N", "Al", "N", "Al", "N", "Al", "N", "Al", "N", "Ga", "N", "Al", "N", "Al", "N", "Ga", "N", "Al", "N", "Al", "N", "Al", "N", "Al", "N", "Ga", "N", "Al", "N", "Al", "N", "Al", "N", "Al", "N", "In", "N", "Al", "N", "Al", "N", "Al", "N", "Al", "N", "In", "N", "Al", "N", "Al", "N", "Al", "N", "Al", "N", "In", "N", "Al", "N", "Al", "N", "Al", "N", "In", "N", "Al", "N", "In", "N", "Al", "N", "Al", "N", "In", "N", "Al", "N", "Al", "N", "Al", "N", "Al", "N"], "positions_A": [[0.001, 1.839, 1.231], [0.003, 1.797, 3.124], [1.591, 0.916, 3.706], [1.594, 0.921, 0.696], [0.0, 1.833, 6.184], [-0.001, 1.875, 8.082], [1.593, 0.921, 8.687], [1.591, 0.914, 5.62], [-1.593, 4.59, 1.22], [-1.627, 4.614, 3.115], [-0.002, 3.675, 3.7], [-0.003, 3.672, 0.652], [-1.596, 4.593, 6.197], [-1.594, 4.553, 8.104], [-0.006, 3.672, 8.695], [-0.035, 3.657, 5.651], [3.18, 1.842, 1.242], [3.179, 1.838, 3.145], [4.773, 0.919, 3.694], [4.77, 0.923, 0.706], [3.183, 1.839, 6.17], [3.182, 1.88, 8.071], [4.77, 0.928, 8.699], [4.774, 0.955, 5.598], [1.593, 4.588, 1.216], [1.626, 4.609, 3.118], [3.184, 3.674, 3.698], [3.185, 3.668, 0.65], [1.598, 4.593, 6.197], [1.593, 4.555, 8.16], [3.187, 3.671, 8.699], [3.219, 3.657, 5.595], [0.001, 1.839, 11.186], [0.003, 1.797, 13.079], [1.591, 0.916, 13.661], [1.594, 0.921, 10.651], [-1.593, 4.59, 11.175], [-1.627, 4.614, 13.07], [-0.002, 3.675, 13.655], [-0.003, 3.672, 10.607], [3.18, 1.842, 11.197], [3.179, 1.838, 13.1], [4.773, 0.919, 13.649], [4.77, 0.923, 10.661], [1.593, 4.588, 11.17], [1.626, 4.609, 13.072], [3.184, 3.674, 13.653], [3.185, 3.668, 10.605], [0.014, 1.835, 16.206], [0.015, 1.711, 18.293], [1.579, 0.891, 18.826], [1.717, 0.845, 15.504], [-0.004, 1.798, 21.463], [-0.014, 1.81, 23.433], [1.592, 0.897, 24.04], [1.482, 0.834, 20.759], [-1.594, 4.614, 16.177], [-1.696, 4.683, 18.057], [-0.018, 3.708, 18.875], [-0.018, 3.819, 15.523], [-1.616, 4.593, 21.464], [-1.632, 4.587, 23.401], [-0.03, 3.68, 24.03], [-0.114, 3.601, 21.003], [3.171, 1.817, 16.215], [3.17, 1.826, 18.171], [4.784, 0.911, 18.776], [4.645, 0.863, 15.56], [3.193, 1.857, 21.432], [3.18, 1.849, 23.569], [4.755, 0.915, 24.105], [4.905, 0.982, 20.65], [1.582, 4.607, 16.17], [1.694, 4.664, 18.079], [3.198, 3.702, 18.699], [3.186, 3.665, 15.628], [1.656, 4.598, 21.5], [1.603, 4.586, 23.622], [3.189, 3.671, 24.136], [3.339, 3.761, 20.581], [0.014, 1.835, 26.614], [0.015, 1.711, 28.701], [1.579, 0.891, 29.234], [1.717, 0.845, 25.912], [-1.594, 4.614, 26.585], [-1.696, 4.683, 28.465], [-0.018, 3.708, 29.284], [-0.018, 3.819, 25.931], [3.171, 1.817, 26.623], [3.17, 1.826, 28.58], [4.784, 0.911, 29.184], [4.645, 0.863, 25.968], [1.582, 4.607, 26.578], [1.694, 4.664, 28.487], [3.198, 3.702, 29.107], [3.186, 3.665, 26.036]]}, "superlattice_after_relaxing": {"cell_A": [[6.364, 0.0, 0.0], [-3.182, 5.511, 0.0], [0.0, 0.0, 30.544]], "symbols": ["Al", "N", "Al", "N", "Al", "N", "Ga", "N", "Al", "N", "Ga", "N", "Al", "N", "Al", "N", "Al", "N", "Al", "N", "Al", "N", "Ga", "N", "Al", "N", "Al", "N", "Ga", "N", "Al", "N", "Al", "N", "Al", "N", "Al", "N", "Ga", "N", "Al", "N", "Al", "N", "Al", "N", "Al", "N", "In", "N", "Al", "N", "Al", "N", "Al", "N", "Al", "N", "In", "N", "Al", "N", "Al", "N", "Al", "N", "Al", "N", "In", "N", "Al", "N", "Al", "N", "Al", "N", "In", "N", "Al", "N", "In", "N", "Al", "N", "Al", "N", "In", "N", "Al", "N", "Al", "N", "Al", "N", "Al", "N"], "positions_A": [[-0.008, 1.792, 1.19], [-0.004, 1.764, 3.088], [1.586, 0.908, 3.691], [1.599, 0.892, 0.592], [-0.002, 1.829, 6.169], [0.001, 1.875, 8.065], [1.591, 0.918, 8.687], [1.59, 0.91, 5.599], [-1.621, 4.587, 1.22], [-1.65, 4.609, 3.103], [-0.009, 3.657, 3.653], [-0.009, 3.665, 0.814], [-1.596, 4.585, 6.178], [-1.59, 4.552, 8.085], [-0.005, 3.67, 8.692], [-0.038, 3.647, 5.614], [3.173, 1.826, 1.174], [3.174, 1.828, 3.091], [4.766, 0.911, 3.684], [4.747, 0.89, 0.59], [3.179, 1.831, 6.169], [3.182, 1.875, 8.063], [4.775, 0.925, 8.695], [4.768, 0.951, 5.581], [1.603, 4.586, 1.223], [1.637, 4.606, 3.11], [3.179, 3.659, 3.693], [3.172, 3.664, 0.553], [1.589, 4.584, 6.182], [1.591, 4.552, 8.142], [3.189, 3.671, 8.683], [3.215, 3.645, 5.583], [0.004, 1.846, 11.207], [0.007, 1.811, 13.114], [1.625, 0.919, 13.645], [1.594, 0.925, 10.651], [-1.594, 4.589, 11.174], [-1.628, 4.612, 13.065], [0.01, 3.712, 13.675], [0.001, 3.673, 10.602], [3.187, 1.854, 11.185], [3.19, 1.86, 13.074], [4.754, 0.918, 13.652], [4.778, 0.928, 10.655], [1.603, 4.589, 11.168], [1.643, 4.613, 13.062], [3.188, 3.677, 13.685], [3.189, 3.675, 10.581], [0.017, 1.829, 16.197], [0.023, 1.724, 18.3], [1.587, 0.906, 18.83], [1.74, 0.863, 15.519], [0.001, 1.808, 21.471], [-0.015, 1.814, 23.453], [1.587, 0.898, 24.058], [1.484, 0.841, 20.772], [-1.589, 4.632, 16.183], [-1.695, 4.698, 18.071], [-0.009, 3.723, 18.867], [0.013, 3.839, 15.624], [-1.61, 4.599, 21.474], [-1.631, 4.589, 23.42], [-0.033, 3.68, 24.048], [-0.111, 3.608, 21.009], [3.188, 1.831, 16.214], [3.184, 1.84, 18.184], [4.797, 0.929, 18.793], [4.647, 0.862, 15.535], [3.194, 1.861, 21.446], [3.176, 1.848, 23.589], [4.753, 0.917, 24.112], [4.909, 0.991, 20.672], [1.611, 4.627, 16.201], [1.715, 4.684, 18.108], [3.21, 3.713, 18.718], [3.19, 3.677, 15.611], [1.655, 4.604, 21.508], [1.598, 4.587, 23.64], [3.187, 3.672, 24.141], [3.343, 3.765, 20.605], [-0.002, 1.824, 26.642], [-0.011, 1.694, 28.752], [1.591, 0.899, 29.227], [1.706, 0.841, 25.941], [-1.611, 4.607, 26.606], [-1.728, 4.673, 28.502], [-0.01, 3.717, 29.238], [-0.028, 3.812, 25.963], [3.167, 1.819, 26.621], [3.166, 1.829, 28.578], [4.749, 0.896, 29.216], [4.638, 0.861, 25.978], [1.583, 4.606, 26.577], [1.703, 4.668, 28.486], [3.168, 3.684, 29.152], [3.181, 3.663, 26.043]]}, "run_times": ["r²SCAN+rVV10 relaxation of the 32-atom cell in our DFT code (32 atoms): 13 s on 16 vCPUs (AMD EPYC).", "HSE06 levels of the 32-atom cell in our DFT code (32 atoms): 23 s on 16 vCPUs (AMD EPYC).", "r²SCAN+rVV10 relaxation of a random cell of 256 atoms in our DFT code, 12 runs (256 atoms): 140 to 280 s each on 32 vCPUs (AMD EPYC, Intel Xeon).", "HSE06 levels of a random cell of 256 atoms in our DFT code, 12 runs (256 atoms): 11 to 18 s each on one H200."]}